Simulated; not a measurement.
{"material": "amorphous SiO₂/largely crystalline HfO₂ with an oxide layer of 50% Na and 50% Ti", "family": "dipole layers between amorphous silica and largely crystalline hafnia", "design": {"dopant": "Ti", "codopant": "Na", "share": 50}, "added_cations_1e14_per_cm2": {"Na": 3.63, "Ti": 3.63}, "method": "Learned potentials made this structure. NEP89 quenched the two films, and PET-MAD relaxed them, and then, with every mass set to 25 u, melted the middle of the stack at 5000 K, held it at 3200 K for 4.5 ps, cooled it to 1400 K in 9 ps and then to 100 K, and relaxed it. r²SCAN at 500 eV (PAW, Γ point, dipole correction) then relaxed it for up to 12 steps, towards 0.12 eV/Å. Atoms tagged 0 stayed where the potentials put them, and those tagged 2 moved as one body. The undoped stacks' and crystalline oxides' values were calculated beforehand in the DFT code, with the same PAW files. A threshold shift is the vacuum step of a blank, which is the same stack with a layer of HfO₂, less this stack's.", "check_against_measurements": "This method missed its check: for six elements, differences between mean shifts were 0.32 V off, where 0.25 was allowed and predicting no change gives 0.44. That supports a large change's direction, and not its size. The other quantities are unchecked. No measured shift was compared for Na. Measured with Ti alone, in other stacks: about +0.25 V for 1 nm of its oxide (Maeng et al., Applied Physics Letters 96, 082905, 2010).", "limits": "There is no silicon channel, gate metal or fixed charge, and the layer was put at the interface by hand. The potentials have no explicit long-range electrostatics. PET-MAD's energies favour large dipoles more than r²SCAN's do, so it probably exaggerates differences between layers. The slab's free faces can set its gap. The melt's height is fixed by an assumed volume for each oxide, which the added thickness mostly repeats.", "note": "This is one small glass. Its step scatters from glass to glass by 0.6 to 1.2 V, depending on the layer, so only the mean of many is a prediction. A state's shares are as the DFT code divides it among the atoms, and another division would give other shares.", "zero_of_the_shifts": "The blank only adds HfO₂ to HfO₂, which should shift nothing, yet its vacuum step lies 0.26 ± 0.05 V from that of the stack with no layer, for an unknown cause. So the zero of these shifts is unsure by about that much, and those from the blank were mostly more negative than the measured ones.", "threshold_shift_of_all_cells_V": {"mean": -0.97, "standard_error": 0.075, "cells": 127, "mean_from_the_stack_with_no_layer": -0.704}, "r2SCAN": {"vacuum_step_hafnia_less_silica_eV": -0.128, "slab_gap_eV": 2.792, "highest_filled_state_shares": {"O": 0.94, "Si": 0.0, "Hf": 0.05, "Na": 0.0, "Ti": 0.0}, "lowest_empty_state_shares": {"O": 0.2, "Si": 0.0, "Hf": 0.04, "Na": 0.0, "Ti": 0.76}, "threshold_shift_V": -1.489, "largest_force_left_eV_per_angstrom": 0.077, "dopants": {"Na": {"effective_coordination_number": 4.66, "oxygen_bond_angstrom": 2.38, "share_of_its_oxygens_on_Si": 0.65, "share_of_its_oxygens_on_Hf": 0.25}, "Ti": {"effective_coordination_number": 4.47, "oxygen_bond_angstrom": 1.891, "share_of_its_oxygens_on_Si": 0.35, "share_of_its_oxygens_on_Hf": 0.59}}, "Si_O_Si_bridges": 44, "oxygens_on_one_Si": 8, "O_O_bonds": 0}, "structure_from_the_learned_potentials": {"cell_angstrom": [10.5, 10.5, 28.0], "elements": "O O O O Si O Si O O O O O Si O O Si Si Si O Si Si O O O Si O Si O O Si O O O Si O O O O O Si Si O O Si O O O O O Si Si O O O O O O Si Si O Si O O O Si Si O O Si O O Si O O Hf Hf O O O O O O O O O Hf Hf O Hf O Hf Hf Hf Hf O O Hf O Hf O O O O O O O O Hf Hf O Hf Hf Hf O O O Hf O O O O O O Hf O Hf O O O O O O Hf Hf O O O Hf O O O O Hf Hf Na Na O Na O O O O Ti O O O Ti O Ti Na Ti O", "tags": "101100001101111010111001000011101101111100010001011101000000111001010010112112121122211212111222212212111212222211222221211211111212212111122212111111111111111111", "positions_angstrom": [[3.849, 7.608, 10.438], [8.443, 6.073, 7.604], [8.067, 4.142, 13.634], [1.276, 1.626, 15.218], [9.724, 2.888, 8.086], [2.887, 0.908, 7.79], [4.263, 3.494, 6.758], [10.034, 6.24, 5.595], [0.752, 9.095, 9.931], [3.766, 0.388, 14.731], [4.219, 4.968, 6.091], [8.677, 6.384, 10.191], [3.585, 1.808, 9.082], [5.86, 5.497, 13.983], [3.856, 6.987, 13.02], [7.697, 0.242, 5.616], [3.609, 4.193, 10.889], [8.454, 5.959, 5.971], [6.767, 1.898, 10.428], [4.529, 4.468, 14.026], [7.496, 5.589, 14.06], [3.634, 6.554, 7.953], [2.22, 6.694, 5.789], [3.208, 2.651, 10.514], [1.938, 1.7, 6.704], [7.77, 4.581, 5.381], [6.352, 8.117, 5.875], [4.83, 7.526, 5.731], [7.652, 4.142, 9.548], [6.008, 0.467, 10.458], [8.96, 2.916, 11.607], [3.028, 2.708, 6.002], [8.909, 8.798, 8.736], [8.697, 5.287, 8.997], [8.655, 2.882, 6.898], [9.137, 1.943, 9.258], [3.737, 9.527, 12.392], [8.123, 5.99, 15.465], [4.793, 5.142, 10.135], [8.111, 2.722, 10.25], [7.491, 9.409, 8.259], [9.236, 10.458, 5.172], [0.541, 7.594, 7.689], [0.54, 9.0, 11.578], [6.641, 9.567, 5.143], [3.904, 3.24, 8.35], [10.012, 4.357, 8.72], [6.733, 9.789, 9.616], [6.643, 8.289, 7.458], [3.642, 6.239, 9.562], [9.438, 3.884, 12.813], [1.683, 7.858, 11.98], [7.672, 0.173, 7.25], [9.701, 8.076, 11.868], [0.144, 10.117, 7.457], [0.609, 8.67, 5.288], [5.844, 3.1, 6.587], [0.024, 8.908, 8.537], [0.727, 7.261, 6.089], [7.322, 1.73, 5.063], [9.092, 6.619, 11.749], [3.787, 4.334, 12.519], [2.465, 5.292, 10.302], [1.306, 0.767, 5.532], [0.179, 10.134, 5.826], [3.286, 8.089, 11.958], [0.671, 2.4, 7.505], [9.985, 5.325, 12.191], [3.73, 6.478, 6.355], [7.495, 7.1, 5.329], [4.63, 0.73, 9.637], [7.357, 3.101, 5.97], [2.369, 6.947, 17.313], [2.215, 3.853, 16.783], [7.358, 7.086, 22.508], [1.228, 3.496, 18.764], [6.279, 0.718, 14.539], [8.505, 1.836, 22.936], [4.932, 3.49, 17.173], [8.832, 3.587, 21.123], [10.195, 3.457, 16.906], [10.357, 7.086, 17.01], [3.255, 5.332, 22.934], [0.858, 3.583, 20.931], [0.818, 8.835, 22.889], [0.927, 0.115, 18.719], [8.772, 1.937, 17.824], [8.507, 8.834, 22.937], [6.145, 3.35, 18.823], [6.106, 3.588, 20.924], [3.579, 8.826, 17.577], [5.156, 1.583, 15.922], [0.937, 7.177, 18.873], [7.358, 3.586, 22.51], [3.261, 8.839, 22.933], [6.065, 8.837, 22.878], [4.697, 8.838, 21.403], [2.499, 5.062, 19.024], [9.949, 8.836, 21.414], [3.26, 1.836, 22.932], [4.95, 7.101, 17.081], [3.577, 3.586, 21.116], [0.767, 9.003, 14.83], [4.825, 3.015, 14.51], [7.186, 9.034, 18.426], [3.581, 7.086, 21.123], [9.899, 0.363, 17.372], [4.697, 1.838, 21.403], [7.36, 0.084, 22.51], [0.816, 1.837, 22.891], [9.948, 1.837, 21.415], [2.11, 3.584, 22.513], [6.145, 0.192, 18.771], [6.85, 1.394, 17.079], [8.83, 7.089, 21.118], [6.06, 5.337, 22.88], [2.11, 7.086, 22.514], [6.107, 7.084, 20.922], [0.859, 7.089, 20.93], [5.207, 5.296, 19.107], [3.58, 0.089, 21.116], [2.089, 1.749, 18.74], [4.928, 1.83, 19.335], [2.115, 0.085, 22.515], [2.055, 10.116, 16.924], [6.218, 7.305, 18.779], [0.923, 5.396, 14.911], [10.164, 2.015, 19.315], [7.834, 3.845, 17.768], [0.813, 5.34, 22.882], [3.205, 8.259, 15.377], [8.503, 5.339, 22.933], [4.694, 5.335, 21.405], [3.768, 5.162, 17.466], [6.064, 1.839, 22.877], [4.816, 8.84, 19.273], [10.301, 5.32, 19.061], [9.021, 5.41, 17.27], [10.219, 8.755, 19.277], [8.833, 0.086, 21.124], [0.859, 0.085, 20.934], [6.108, 0.085, 20.924], [1.274, 7.223, 15.598], [9.944, 5.339, 21.409], [1.683, 5.574, 12.678], [6.085, 7.17, 11.281], [5.759, 8.473, 14.263], [8.954, 8.857, 17.198], [7.893, 6.47, 18.352], [7.792, 6.58, 12.745], [7.522, 1.72, 19.365], [3.754, 5.4, 15.158], [0.939, 3.487, 15.51], [2.198, 8.864, 19.028], [4.734, 10.468, 17.228], [6.036, 10.477, 11.963], [5.199, 10.143, 13.59], [0.579, 10.36, 12.305], [4.562, 7.249, 14.771], [9.866, 0.956, 13.64], [1.959, 10.44, 15.137], [0.043, 3.223, 13.723]]}, "structure_after_r2SCAN": {"cell_angstrom": [10.5, 10.5, 28.0], "elements": "O O O O Si O Si O O O O O Si O O Si Si Si O Si Si O O O Si O Si O O Si O O O Si O O O O O Si Si O O Si O O O O O Si Si O O O O O O Si Si O Si O O O Si Si O O Si O O Si O O Hf Hf O O O O O O O O O Hf Hf O Hf O Hf Hf Hf Hf O O Hf O Hf O O O O O O O O Hf Hf O Hf Hf Hf O O O Hf O O O O O O Hf O Hf O O O O O O Hf Hf O O O Hf O O O O Hf Hf Na Na O Na O O O O Ti O O O Ti O Ti Na Ti O", "tags": "101100001101111010111001000011101101111100010001011101000000111001010010112112121122211212111222212212111212222211222221211211111212212111122212111111111111111111", "positions_angstrom": [[3.706, 7.53, 10.349], [8.443, 6.073, 7.604], [8.094, 4.215, 13.655], [0.562, 1.4, 14.951], [9.724, 2.888, 8.086], [2.887, 0.908, 7.79], [4.263, 3.494, 6.758], [10.034, 6.24, 5.595], [0.661, 9.208, 9.968], [3.185, 0.319, 14.484], [4.219, 4.968, 6.091], [8.592, 6.39, 10.128], [3.547, 1.793, 9.051], [5.651, 5.307, 13.74], [3.641, 6.835, 12.878], [7.697, 0.242, 5.616], [3.404, 4.114, 10.769], [8.454, 5.959, 5.971], [6.738, 1.852, 10.463], [4.281, 4.372, 13.831], [7.243, 5.577, 13.931], [3.634, 6.554, 7.953], [2.22, 6.694, 5.789], [2.996, 2.562, 10.414], [1.938, 1.7, 6.704], [7.77, 4.581, 5.381], [6.352, 8.117, 5.875], [4.83, 7.526, 5.731], [7.575, 4.119, 9.398], [5.948, 0.438, 10.453], [8.804, 3.05, 11.526], [3.028, 2.708, 6.002], [8.908, 8.784, 8.702], [8.667, 5.272, 8.974], [8.655, 2.882, 6.898], [9.102, 1.946, 9.248], [3.462, 9.402, 12.149], [7.651, 6.087, 15.373], [4.656, 5.015, 10.104], [8.012, 2.74, 10.166], [7.491, 9.409, 8.259], [9.236, 10.458, 5.172], [0.541, 7.594, 7.689], [0.444, 8.951, 11.602], [6.641, 9.567, 5.143], [3.904, 3.24, 8.35], [10.012, 4.357, 8.72], [6.749, 9.79, 9.626], [6.643, 8.289, 7.458], [3.578, 6.149, 9.522], [9.382, 4.014, 12.693], [1.46, 7.683, 11.865], [7.672, 0.173, 7.25], [9.477, 8.204, 11.773], [0.144, 10.117, 7.457], [0.609, 8.67, 5.288], [5.844, 3.1, 6.587], [0.024, 8.908, 8.537], [0.727, 7.261, 6.089], [7.322, 1.73, 5.063], [8.915, 6.71, 11.679], [3.485, 4.228, 12.38], [2.316, 5.222, 10.13], [1.306, 0.767, 5.532], [0.179, 10.134, 5.826], [3.074, 7.916, 11.833], [0.671, 2.4, 7.505], [9.873, 5.472, 12.12], [3.73, 6.478, 6.355], [7.495, 7.1, 5.329], [4.626, 0.748, 9.579], [7.357, 3.101, 5.97], [1.907, 6.817, 17.09], [1.819, 3.591, 16.456], [6.785, 6.929, 22.222], [0.673, 3.293, 18.509], [5.766, 0.633, 14.442], [7.933, 1.679, 22.65], [4.404, 3.361, 16.921], [8.259, 3.431, 20.837], [9.746, 3.335, 16.704], [9.852, 6.949, 16.835], [2.683, 5.176, 22.647], [0.285, 3.426, 20.644], [0.246, 8.679, 22.602], [0.322, -0.067, 18.386], [8.221, 1.794, 17.544], [7.934, 8.677, 22.65], [5.626, 3.182, 18.555], [5.534, 3.431, 20.637], [2.999, 8.743, 17.288], [4.562, 1.519, 15.76], [0.43, 7.048, 18.626], [6.786, 3.429, 22.223], [2.689, 8.683, 22.646], [5.493, 8.681, 22.591], [4.125, 8.681, 21.116], [1.925, 4.879, 18.697], [9.377, 8.68, 21.128], [2.688, 1.68, 22.646], [4.474, 6.995, 16.758], [3.004, 3.429, 20.829], [0.135, 8.752, 14.557], [4.525, 2.902, 14.282], [6.622, 8.884, 18.065], [3.009, 6.93, 20.837], [9.28, 0.197, 17.066], [4.124, 1.681, 21.116], [6.788, -0.072, 22.223], [0.244, 1.681, 22.604], [9.376, 1.68, 21.129], [1.538, 3.428, 22.227], [5.595, 0.031, 18.514], [6.24, 1.332, 16.887], [8.258, 6.932, 20.832], [5.488, 5.18, 22.594], [1.538, 6.929, 22.227], [5.535, 6.928, 20.635], [0.287, 6.932, 20.643], [4.638, 5.168, 18.81], [3.008, -0.068, 20.83], [1.519, 1.556, 18.407], [4.38, 1.686, 19.045], [1.543, -0.071, 22.228], [1.419, 9.874, 16.553], [5.677, 7.18, 18.504], [0.424, 5.27, 14.811], [9.604, 1.845, 19.025], [7.305, 3.697, 17.461], [0.241, 5.184, 22.595], [2.704, 8.108, 15.088], [7.931, 5.182, 22.646], [4.122, 5.179, 21.118], [3.256, 5.029, 17.215], [5.492, 1.682, 22.59], [4.257, 8.693, 18.988], [9.753, 5.17, 18.84], [8.516, 5.276, 17.128], [9.67, 8.61, 18.992], [8.261, -0.071, 20.837], [0.287, -0.072, 20.647], [5.536, -0.071, 20.637], [0.743, 7.114, 15.421], [9.372, 5.183, 21.122], [1.549, 5.43, 12.69], [5.981, 8.001, 11.69], [5.317, 8.434, 14.129], [8.374, 8.683, 16.774], [7.336, 6.266, 18.21], [7.597, 6.6, 12.646], [6.994, 1.561, 19.112], [3.446, 5.274, 14.93], [0.5, 3.344, 15.3], [1.646, 8.757, 18.756], [4.158, 10.352, 16.974], [5.813, 10.362, 11.914], [4.707, 10.092, 13.494], [0.667, 10.226, 12.503], [4.171, 7.166, 14.717], [9.593, 1.132, 13.05], [1.306, 10.292, 14.687], [0.096, 3.237, 13.329]]}, "run_times": ["melt and quench of 2 cells with the learned potential PET-MAD, 64 runs (162 atoms): 1,758 to 5,861 s each on 4 vCPUs (AMD EPYC, Intel Xeon).", "r²SCAN relaxation, 127 runs (162 atoms): 90 to 885 s each on 16 vCPUs (AMD EPYC, Intel Xeon).", "HSE06 single point, 4 runs (162 atoms): 445 to 780 s each on 16 vCPUs (AMD EPYC, Intel Xeon)."]}